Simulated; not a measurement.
{"property": "formation energy and charge levels of a defect in a 2D semiconductor or insulator", "host": "monolayer GeS (puckered)", "formula": "GeS", "defect": "C on a site of Ge", "symbol": "C_Ge", "series": ["Atoms on a site of Ge, in monolayer GeS, with what is put in changing", "Monolayers with C on the site of a cation, with the host changing"], "method": "Plane-wave PAW DFT in our DFT code, on a free-standing monolayer that repeats only in its plane, with no symmetry and no vibrations. r²SCAN+rVV10 made 94 rough relaxations in a cell of 48 sites at one k-point, from different sites, remade bonds, random moves and net spins, and from the lowest neutral shapes among 120 relaxations in a learned potential. The search had no starts from the learned potential PET-MAD. In 3,051 other cases its starts gave a neutral form over 0.1 eV (4% of a typical gap) below the other first starts' in 1.0%, and such a form of another defect in 2.4%. That test covered only neutral states. r²SCAN+rVV10 relaxed the lowest few at each charge in the main cell of 100 sites at Γ, and HSE06, which has no dispersion here, relaxed the lowest few of those, and each charge's shape at the next. r²SCAN+rVV10 also tried HSE06's lowest. rev-vdW-DF2 relaxed only r²SCAN+rVV10's lowest, or failing that HSE06's. Each of these three functionals has its own lattice, which is held. Forces were brought under 0.025 eV/Å. The charges from −2 to +2 were tried. The screened hybrid is a single point on HSE06's structure. It is r²SCAN with a share of exact exchange that follows the sheet's calculated screening, from 12% at short range to 100% at long range. Spin–orbit coupling is only in the values that name it, which are single points with any moment along the normal. Each listed charge's lowest state in the main cell was tested by our DFT code's search for lower electronic states. A charged cell is corrected to a lone defect by our own form of the dielectric-slab correction (after Komsa and others, Phys. Rev. X 4, 031044), with r²SCAN+rVV10's static polarisabilities and the far atoms' potentials.", "lab_check_and_known_error": "This kind missed its lab check for levels, sites and ionisation energies, and passed it for the type of doping. The levels were measured by tunnelling in Mo and W dichalcogenides on substrates, while these sheets are free, and are themselves uncertain by 0.1 to 0.35 eV. With spin–orbit shifts added, HSE06's one-electron levels missed 21 measured depths by 0.30 eV on average (14% of the gap, against a mark of 10%), mostly by being shallower, and ordered 87% of clearly different pairs rightly. Its charge transition levels missed 12 by 0.29 eV (15%), the screened hybrid's by 0.27 (14%), and both ordered only 55% rightly. HSE06 had the measured type of doping in 24 of 26 cases, and the site, shape or spin in 10 of 14, some of them measured on thicker crystals, and two hosts' ionisation energies missed by 3% on average. Before doubtful measurements were set aside those were 25 of 29, 10 of 15 and, for three hosts, 6%. No formation energy was checked against a measurement. In r²SCAN+rVV10, and mostly in Mo and W dichalcogenides, a cell about twice as large moved formation energies and levels by 0.02 eV on average (under 1% of the mean energy or gap), though a shallow carrier's can move by 0.2. In that functional VASP repeated 49 formation energies to 0.02 eV on average (0.7% of their mean size), and 99 levels to under 0.01 eV (0.3% of the gap). In 59 cases from across this kind, a search with three times the starts found an HSE06 state that was over 0.1 eV lower (4% of a typical gap) at 10 of 195 charges, by up to 0.85 eV, though at none in a Mo or W dichalcogenide.", "definitions": "A defect counts as named while its guests stay near their sites and no other atom leaves its own by most of a bond. Other defects of the same atoms, such as swaps, weren't searched in full. Charge transition levels are thermodynamic, between the lowest shapes and spins found at each charge, and include the weakly screened energy of charging a sheet in vacuum. Of the band gaps, only the screened hybrid's and G₀W₀'s have that energy too, so a level just beyond another method's edge (a negative depth) can be inside a free sheet's gap. The screened hybrid's depths can be a few tenths of an eV too large, as its gap is mostly wider than G₀W₀'s and lacks spin–orbit coupling. A substrate or a dielectric would narrow the gap, and make donors and acceptors shallower. A carrier spreads over the cell if its mean weight on the outer half of the atoms is over 60% of that on all. A charge that is only such a carrier isn't counted, and a method that doesn't hold a charge has no value for its levels. A defect that is positive at mid-gap acts as a donor, and one that is negative as an acceptor, while a neutral one may still be a deep trap. There two charges are given where a level lies within 0.1 eV, and a neutral defect's spread carrier counts as given up. The screening length is 2π times the in-plane polarisability. One-electron levels are Kohn–Sham eigenvalues above that method's valence band, aligned by the far atoms with no charge correction. They're among the ten bands on either side of the last filled one, less those that spread over the cell. Without spin or spin–orbit coupling each holds two electrons. HSE06's solid reservoirs have r²SCAN+rVV10's cells, which are scaled to its own minimum unless they hold layers, chains or molecules. In a limit that is rich in one of the host's elements, the monolayer sets the other's, and no further compound is considered. A method in which the monolayer is unstable against its elements has no such limits. Heights count from the bent sheet, and nearest atoms are in Å from the defect's middle, with z along the normal. Moments are Hirshfeld's. A small v is a vacancy.", "notes": ["At the charge -2, r²SCAN+rVV10 didn't hold a further electron at the defect, though a run held it with the same atoms as another defect."], "host_values": {"lattice_constants_Å": {"HSE06": [3.543, 4.653], "r²SCAN+rVV10": [3.533, 4.606], "rev-vdW-DF2": [3.67, 4.376]}, "bonds_in_HSE06_Å": {"Ge–S": [2.4, 2.41]}, "band_gap_eV": {"HSE06": 2.46, "screened hybrid": 3.46, "r²SCAN+rVV10": 1.98, "rev-vdW-DF2": 1.65, "r²SCAN+rVV10 with spin–orbit coupling": 1.96, "G₀W₀ from r²SCAN, on HSE06's structure": 3.44}, "valence_band_from_the_vacuum_eV": {"HSE06": -5.59, "screened hybrid": -6.14, "r²SCAN+rVV10": -5.34, "rev-vdW-DF2": -5.16, "r²SCAN+rVV10 with spin–orbit coupling": -5.34}, "static_screening_length_in_r²SCAN+rVV10_Å": 34.8, "carriers_trapped_by_the_perfect_sheet": {"about": "In the same cells and methods, the sheet with no defect was searched for a pair of holes or of electrons that traps itself, from joined atoms and broken bonds, and in HSE06 for a single carrier, from a few distortions. A positive depth means that they are lower trapped than in the band, and a negative one that the state is metastable. No barrier to trapping was calculated, and none of this was checked against a measurement.", "states": [{"carriers": "an electron", "structure_in_HSE06": "No bond is made or broken. The sheet bends by 0.1 Å across the cell. The largest moment is 0.28 μB, on Ge.", "transition": "(0/-1)", "below_the_conduction_band_eV": {"HSE06": -0.33, "screened hybrid": 0.19}}, {"carriers": "two electrons", "structure_in_HSE06": "One S lies 0.87 Å outwards and 0.64 Å sideways from a site of S, with 2 Ge at 2.31 Å. From it, that site's other neighbours are 1 Ge at 3.06 Å. Of the host's atoms, these have drawn apart: Ge–S from 2.41 to 3.12 Å and Ge–S from 2.41 to 3.13 Å. The sheet bends by 0.4 Å across the cell.", "transition": "(0/-2)", "below_the_conduction_band_eV": {"HSE06": -0.29, "screened hybrid": 0.2, "r²SCAN+rVV10": -0.5}}, {"carriers": "a hole", "structure_in_HSE06": "No bond is made or broken. The sheet bends by 0.2 Å across the cell. The largest moment is 0.40 μB, on Ge.", "transition": "(+1/0)", "above_the_valence_band_eV": {"HSE06": -0.45, "screened hybrid": 0.01}}, {"carriers": "two holes", "structure_in_HSE06": "One S lies 0.40 Å outwards and 1.13 Å sideways from a site of S, with 3 Ge at 2.27, 2.50 and 2.58 Å. From it, that site's other neighbours are 1 Ge at 4.03 Å. The sheet bends by 0.5 Å across the cell.", "transition": "(+2/0)", "above_the_valence_band_eV": {"HSE06": -0.61, "screened hybrid": -0.24, "r²SCAN+rVV10": -0.97}}]}, "formation_energy_eV_per_formula_unit": {"HSE06": -0.44, "r²SCAN+rVV10": -0.32, "rev-vdW-DF2": -0.46}}, "formation_energy_when_neutral_eV": {"from graphite and diamond-structure Ge": {"HSE06": 3.46, "r²SCAN+rVV10": 3.48, "rev-vdW-DF2": 3.45}, "on the two limits": "They are lower bounds, since a guest's own compounds with the host's elements may form first, which can raise them by several eV.", "Ge-rich, with C from graphite": {"HSE06": 3.46, "r²SCAN+rVV10": 3.48, "rev-vdW-DF2": 3.45}, "S-rich, with C from graphite": {"HSE06": 3.02, "r²SCAN+rVV10": 3.16, "rev-vdW-DF2": 2.99}}, "charge_with_the_Fermi_level_at_mid_gap": {"HSE06": "0", "screened hybrid": "0", "r²SCAN+rVV10": "0", "rev-vdW-DF2": "0"}, "charges_stable_within_the_gap": {"HSE06": [1, 0, -1], "screened hybrid": [1, 0, -1]}, "charge_transition_levels": [{"transition": "(+2/+1)", "from_the_vacuum_eV": {"HSE06": -6.15, "screened hybrid": -6.33, "r²SCAN+rVV10": -6.15, "rev-vdW-DF2": -5.65, "r²SCAN+rVV10 with spin–orbit coupling": -6.15}, "above_the_valence_band_eV": {"HSE06": -0.55, "screened hybrid": -0.19, "r²SCAN+rVV10": -0.81, "rev-vdW-DF2": -0.49, "r²SCAN+rVV10 with spin–orbit coupling": -0.81}, "below_the_conduction_band_eV": {"HSE06": 3.01, "screened hybrid": 3.65, "r²SCAN+rVV10": 2.79, "rev-vdW-DF2": 2.15, "r²SCAN+rVV10 with spin–orbit coupling": 2.77}, "notes_on_the_results": {"caution": ["In HSE06 and the screened hybrid the perfect sheet's own level for trapped holes is deeper than this one or within 0.2 eV of it, so in this step the defect holds them little better, if at all."]}}, {"transition": "(+1/0)", "from_the_vacuum_eV": {"HSE06": -4.85, "screened hybrid": -4.95, "r²SCAN+rVV10": -4.87, "rev-vdW-DF2": -4.8, "r²SCAN+rVV10 with spin–orbit coupling": -4.87}, "above_the_valence_band_eV": {"HSE06": 0.74, "screened hybrid": 1.2, "r²SCAN+rVV10": 0.47, "rev-vdW-DF2": 0.36, "r²SCAN+rVV10 with spin–orbit coupling": 0.46}, "below_the_conduction_band_eV": {"HSE06": 1.72, "screened hybrid": 2.27, "r²SCAN+rVV10": 1.51, "rev-vdW-DF2": 1.3, "r²SCAN+rVV10 with spin–orbit coupling": 1.49}}, {"transition": "(0/-1)", "from_the_vacuum_eV": {"HSE06": -3.98, "screened hybrid": -4.11, "r²SCAN+rVV10": -4.03, "rev-vdW-DF2": -3.93, "r²SCAN+rVV10 with spin–orbit coupling": -4.03}, "above_the_valence_band_eV": {"HSE06": 1.61, "screened hybrid": 2.03, "r²SCAN+rVV10": 1.31, "rev-vdW-DF2": 1.23, "r²SCAN+rVV10 with spin–orbit coupling": 1.31}, "below_the_conduction_band_eV": {"HSE06": 0.84, "screened hybrid": 1.43, "r²SCAN+rVV10": 0.67, "rev-vdW-DF2": 0.42, "r²SCAN+rVV10 with spin–orbit coupling": 0.65}}], "agreement_of_the_methods": "HSE06, r²SCAN+rVV10 and rev-vdW-DF2 agree on the sign of the formation energy from the elements, and span 0.03 eV, or 1% of the largest. HSE06, screened hybrid, r²SCAN+rVV10 and rev-vdW-DF2 agree on its charge at mid-gap. From the vacuum, the 4 functionals' (+2/+1) levels span 0.68 eV, or 28% of HSE06's gap. From the vacuum, the 4 functionals' (+1/0) levels span 0.15 eV, or 6% of HSE06's gap. From the vacuum, the 4 functionals' (0/-1) levels span 0.18 eV, or 7% of HSE06's gap.", "states": [{"charge": 2, "method": "HSE06", "net_spin_μB": 0, "structure": "One C lies 0.94 Å inwards and 0.47 Å sideways from a site of Ge, with 3 S at 1.71 Å. Around a taken site of Ge, S–S has closed from 3.54 to 2.89 Å and S–S has closed from 3.54 to 2.99 Å (×2).", "Bader_charges_e": ["C -0.52"], "one_electron_levels_in_the_gap_eV": {"HSE06": ["0.87: empty, 42% on S, 31% on Ge, 27% on C", "2.28: empty, 61% on Ge, 36% on S"], "r²SCAN+rVV10 with spin–orbit coupling": ["0.38 (×2): empty", "1.83 (×2): empty"]}, "charge_correction_eV": 2.6, "nearest_atoms": ["C 0.00 0.00 0.24", "S 0.00 1.17 -1.01", "S -1.45 -0.75 0.77", "S 1.45 -0.75 0.77", "Ge -1.78 -1.93 -1.55", "Ge 1.78 -1.93 -1.55", "S -1.76 3.51 0.98", "S 1.76 3.51 0.98", "Ge 3.53 0.85 1.08", "Ge -3.53 0.85 1.08", "S 0.00 -3.42 -1.13"]}, {"charge": 1, "method": "HSE06", "net_spin_μB": 1, "structure": "One C lies 0.93 Å inwards and 0.51 Å sideways from a site of Ge, with 3 S at 1.75 Å. Around a taken site of Ge, S–S has closed from 3.54 to 2.93 Å and S–S has closed from 3.54 to 3.03 Å (×2). The sheet bends by 0.2 Å across the cell.", "largest_moments_μB": ["C 0.41", "S 0.12", "S 0.07", "S 0.07", "Ge 0.06", "Ge 0.06"], "Bader_charges_e": ["C -0.44"], "one_electron_levels_in_the_gap_eV": {"HSE06": ["0.17: up, filled, 49% on S, 32% on Ge, 19% on C", "1.53: down, empty, 37% on Ge, 33% on S, 30% on C"], "r²SCAN+rVV10 with spin–orbit coupling": ["0.13: filled", "1.04: empty"]}, "charge_correction_eV": 0.65, "nearest_atoms": ["C 0.00 0.00 0.14", "S 0.00 1.14 -1.18", "S -1.47 -0.85 0.57", "S 1.47 -0.85 0.57", "Ge 1.77 -1.94 -1.65", "Ge -1.77 -1.95 -1.65", "Ge -3.43 0.74 1.04", "Ge 3.43 0.74 1.04", "S 1.75 3.52 0.91", "S -1.75 3.52 0.91"], "next_states_found": [{"higher_by_eV": {"HSE06": 0.83}, "net_spin_μB": 1, "structure": "One C lies 1.47 Å inwards and 0.98 Å sideways from a site of Ge, with 2 S at 1.65 and 1.71 Å and 1 Ge at 2.09 Å. From it, that site's other neighbours are 1 S at 4.19 Å. Around a taken site of Ge, S–S has closed from 3.54 to 2.85 Å. Of the host's atoms, these have drawn together: Ge–S from 3.54 to 2.58 Å. Of the host's atoms, these have drawn apart: Ge–S from 2.41 to 3.11 Å. The sheet bends by 0.5 Å across the cell."}]}, {"charge": 0, "method": "HSE06", "net_spin_μB": 0, "structure": "One S lies 0.70 Å inwards and 0.67 Å sideways from a site of S, with 1 C at 1.71 Å and 2 Ge at 2.48 and 2.57 Å. One C lies 1.78 Å inwards and 1.01 Å sideways from a site of Ge, with 2 S at 1.65 and 1.71 Å and 1 Ge at 2.09 Å. From it, that site's other neighbours are 1 S at 3.93 Å. Those two sites are 2.41 Å apart. Of the host's atoms, these have drawn apart: Ge–S from 2.41 to 3.10 Å. The sheet bends by 0.4 Å across the cell.", "Bader_charges_e": ["S -0.22", "C -0.76"], "one_electron_levels_in_the_gap_eV": {"HSE06": ["1.66: empty, 44% on S, 32% on C, 25% on Ge", "2.32: empty, 62% on Ge, 36% on S"], "r²SCAN+rVV10 with spin–orbit coupling": ["1.10 (×2): empty"]}, "nearest_atoms": ["S 0.82 -0.76 -0.02", "C 0.05 0.59 -0.73", "S -1.35 0.31 -1.54", "Ge 0.83 2.47 -1.18", "Ge 2.82 0.45 0.81", "Ge 0.77 -2.40 -2.00", "S -2.77 -1.78 0.66", "S 2.90 1.29 -1.40", "S -2.49 3.00 0.65", "S 1.02 3.24 1.08", "Ge -2.65 2.46 -1.68", "Ge -0.89 -4.36 1.00", "Ge 2.58 -4.43 1.05", "Ge -4.35 -0.10 0.97", "S 4.40 -1.33 0.57", "S 2.58 -3.74 -1.28"], "next_states_found": [{"higher_by_eV": {"HSE06": 0.14}, "net_spin_μB": 0, "structure": "One C lies 0.84 Å inwards and 0.50 Å sideways from a site of Ge, with 3 S at 1.75 (×2) and 1.78 Å. Around a taken site of Ge, S–S has closed from 3.54 to 2.91 Å and S–S has closed from 3.54 to 3.00 Å (×2). The sheet bends by 0.3 Å across the cell."}]}, {"charge": -1, "method": "HSE06", "net_spin_μB": 1, "structure": "One C lies 1.87 Å inwards and 1.03 Å sideways from a site of Ge, with 2 S at 1.72 and 1.75 Å and 1 Ge at 1.99 Å. From it, that site's other neighbours are 1 S at 4.05 Å. Around a taken site of Ge, S–S has closed from 3.54 to 2.92 Å. Of the host's atoms, these have drawn apart: Ge–S from 2.41 to 3.06 Å. The sheet bends by 0.4 Å across the cell.", "largest_moments_μB": ["C 0.45", "S 0.18", "S 0.09", "Ge 0.06"], "Bader_charges_e": ["C -0.69"], "one_electron_levels_in_the_gap_eV": {"HSE06": ["0.83: up, filled, 47% on S, 33% on C, 20% on Ge", "0.00: down, filled, 54% on S, 41% on Ge, 5% on C", "2.42: down, empty, 53% on Ge, 36% on S, 11% on C"], "r²SCAN+rVV10 with spin–orbit coupling": ["0.03: filled", "0.84: filled"]}, "charge_correction_eV": 0.65, "nearest_atoms": ["C 0.47 0.21 -0.86", "S -0.91 -0.13 -1.82", "S 1.13 -1.16 -0.01", "Ge 1.28 1.96 -1.39", "S -2.38 -2.16 0.76", "S 3.36 0.79 -1.45", "Ge 3.14 -0.01 0.77", "Ge 1.26 -2.68 -1.96", "S -2.08 2.52 0.58", "S 1.45 2.81 0.91", "Ge -2.32 1.85 -1.75", "Ge -3.99 -0.51 1.03"]}], "lowest_neutral_shapes_of_the_search": [{"method": "r²SCAN+rVV10, roughly, in the small cell", "above_the_lowest_eV": 0.0, "net_spin_μB": 0, "structure": "One C lies 1.65 Å inwards and 1.00 Å sideways from a site of Ge, with 2 S at 1.65 and 1.72 Å and 1 Ge at 2.07 Å. From it, that site's other neighbours are 1 S at 3.86 Å. Around a taken site of Ge, S–S has closed from 3.53 to 2.86 Å. Of the host's atoms, these have drawn apart: Ge–S from 2.41 to 3.08 Å. The sheet bends by 0.2 Å across the cell."}, {"method": "r²SCAN+rVV10, roughly, in the small cell", "above_the_lowest_eV": 0.07, "net_spin_μB": 0, "structure": "One C lies 0.74 Å inwards and 0.48 Å sideways from a site of Ge, with 3 S at 1.76 (×2) and 1.81 Å. Around a taken site of Ge, S–S has closed from 3.53 to 2.92 Å and S–S has closed from 3.53 to 3.00 Å (×2). The sheet bends by 0.1 Å across the cell."}, {"method": "r²SCAN+rVV10, roughly, in the small cell", "above_the_lowest_eV": 0.11, "net_spin_μB": 0, "structure": "One C lies 1.38 Å inwards and 0.85 Å sideways from a site of Ge, with 3 S at 1.81 (×2) and 1.84 Å and 1 Ge at 2.19 Å. Around a taken site of Ge, S–S has closed from 3.53 to 3.00 Å and S–S has closed from 3.53 to 3.10 Å. Of the host's atoms, these have drawn apart: Ge–S from 2.41 to 2.89 Å. The sheet bends by 0.2 Å across the cell."}], "run_times": ["r²SCAN+rVV10 single point in our DFT code (48 atoms): 17 s on 4 vCPUs (AMD EPYC).", "r²SCAN+rVV10 rough relaxations of the search, up to eight in turn, in our DFT code, 17 runs (48 atoms): 167 to 1,482 s each on 4 vCPUs (AMD EPYC 9755).", "relaxations with a learned potential, and not DFT (48 atoms): 3 s on one shared H100.", "r²SCAN+rVV10 single point in our DFT code, 6 runs (100 atoms): 32 to 139 s each on 16 vCPUs (AMD EPYC, AMD EPYC 9755, Intel Xeon).", "r²SCAN+rVV10 relaxation in our DFT code, 12 runs (100 atoms): 113 to 882 s each on 16 vCPUs (AMD EPYC 9755, Intel Xeon Platinum 8488C).", "HSE06 single point in our DFT code (100 atoms): 12 s on one H200.", "HSE06 relaxation in our DFT code, 11 runs (100 atoms): 13 to 38 s each on one H100.", "HSE06 search for a lower electronic state in our DFT code, 4 runs (100 atoms): 28 to 36 s each on one H100.", "r²SCAN+rVV10 search for a lower electronic state in our DFT code, 5 runs (100 atoms): 213 to 382 s each on 16 vCPUs (AMD EPYC 9755).", "screened hybrid single point in our DFT code (100 atoms): 23 s on one H200.", "screened hybrid single point with a search for a lower electronic state in our DFT code, 4 runs (100 atoms): 33 to 74 s each on one H100.", "rev-vdW-DF2 single point in our DFT code (100 atoms): 49 s on 16 vCPUs (Intel Xeon).", "rev-vdW-DF2 relaxation with a search for a lower electronic state in our DFT code, 4 runs (100 atoms): 141 to 318 s each on 16 vCPUs (AMD EPYC 9755).", "r²SCAN+rVV10 spin–orbit single point in our DFT code (100 atoms): 9 s on one H200.", "r²SCAN+rVV10 spin–orbit single point with a search for a lower electronic state in our DFT code, 4 runs (100 atoms): 14 to 27 s each on one H100."]}